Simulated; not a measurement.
{"formula": "SnS2", "space_group": "P6_3mc", "property": "point defect", "of": {"defect": "Fe on Sn's site"}, "method": {"name": "r²SCAN+rVV10 supercell at one k-point, searched from several starting structures in PBEsol, corrected for its size, and set against HSE06's band edges", "program": "VASP 6.6.1, with our DFT code for the band edges and the permittivity, and pydefect 0.10.1 for the correction", "known_error": "Twenty-nine levels of Ti to Cu, nearly all in tetrahedral semiconductors, were 0.2 eV from measured ones on average, but both in gaps of over 3.5 eV were 0.8 too high; formation energies were 0.5 eV off for Schottky and Frenkel pairs, nearly all in halides, and a like calculation of neutral oxygen vacancies was 0.8 eV off."}, "notes": ["Charges from +2 to −4 were calculated, in a supercell of 54 atoms whose images lie 11.0 Å apart. There, at one mean-value k-point, away from Γ, VASP relaxed 32 defect structures with PBEsol, and then, with r²SCAN+rVV10, the best at each charge that the defect held. A relaxation stops, often at its first step in the second functional, once it is predicted to gain under 4 meV more in the first or 8 meV in the second, and that gain is counted. One that runs out of steps may have up to 50 meV left. The size correction (after Kumagai and Oba) uses a static permittivity of 5.5 to 16.8 by axis.", "Where Fe has a partly filled d or f shell, its levels are less sure, since r²SCAN misplaces such a shell.", "The remaining notes are on the crystal's structure and ground state.", "The gap in r²SCAN+rVV10 is typically 20 to 30% too narrow, by our tests."], "caution": "Some of these results are doubtful; see the notes after them.", "structure": {"cell": {"a": 3.661, "c": 11.943}, "sites": [["Sn", "2b", "1/3", "2/3", 0], ["S", "2a", 0, 0, 0.1227], ["S", "2b", "1/3", "2/3", 0.3774]], "relaxed_in": "r²SCAN+rVV10", "starting_structure": "a calculated one from the Materials Project"}, "values": {"host_band_gap_eV": 2.15, "stable_charges": [1, 0, -1], "transition_levels": [{"charges": "+1/0", "above_valence_band_eV": 0.49, "below_conduction_band_eV": 1.66}, {"charges": "0/-1", "above_valence_band_eV": 1.45, "below_conduction_band_eV": 0.71}], "formation_energy_with_fermi_level_at_valence_band_top_eV": {"+2": 0.83, "+1": 0.67, "0": 1.16, "-1": 2.61, "-2": 5.05}, "formation_energy_with_fermi_level_in_mid_gap_eV": 1.16, "growth_for_these_energies": {"favours_the_defect": "most", "chemical_potentials_from_elements_at_0_K_eV": {"Fe": -0.68, "Sn": -0.53}, "in_equilibrium_with": ["solid FeS₂ from the Materials Project"]}, "unpaired_electrons": {"+1": 3, "0": 2, "-1": 1}, "capture_of_a_carrier": {"charge_before": -1, "captures": "hole", "zero_phonon_line_eV": 1.44, "relaxation_energy_eV": 0.25, "mean_phonon_energy_meV": 33, "huang_rhys_factor": 7.4, "classical_barrier_to_nonradiative_capture_eV": 1.46, "emission_peak_if_radiative_eV": 1.2, "emission_width_at_300_K_eV": 0.28}}, "ground_state": {"method": "r²SCAN+rVV10", "program": "our DFT code", "energy_above_hull_meV_per_atom": 0, "magnetic_order": "none"}, "notes_on_the_results": {"notes": ["Aligned by the mean electrostatic potential, HSE06's valence-band top lies 0.39 eV below r²SCAN+rVV10's, and its conduction-band bottom 0.19 eV above r²SCAN+rVV10's, whose gap is 1.57 eV with the supercell's settings. These values leave out spin–orbit coupling, which hardly changes the ground state's gap. Unless it is said below, a deep level stays put while those edges move, so its depth changes by that edge's shift.", "At a charge of −1, with one unpaired electron and 86% of the atoms' spin on one Fe, it has 6 S at 2.34 Å, where Sn had 6 S at 2.57 Å. At a charge of 0, with two unpaired electrons and 84% of the atoms' spin on one Fe, it has 6 S at 2.33 to 2.39 Å, where Sn had 6 S at 2.57 Å. At a charge of +1, with three unpaired electrons and 81% of the atoms' spin on one Fe, it has 6 S at 2.29 to 2.45 Å, where Sn had 6 S at 2.57 Å.", "At a charge of −1 the defect can capture a hole from the valence-band top, which frees 1.44 eV. The atoms then move, by 1.3 amu^½ Å in mass-weighted distance, and give 0.25 eV to phonons, so the emission peaks at 1.20 eV. Of that relaxation, 0.16 eV is the correction for the cell's size, mostly for the ions' polarisation beyond it. The motion and its forces are only those within the cell. By the forces that set off that motion, the phonons' mean energy is 33 meV, and so the Huang–Rhys factor is 7.4. That makes the band 0.21 eV wide at half its height in the cold, and 0.28 eV at 300 K. The two states' parabolas cross 1.5 eV up, which is the classical barrier to capture without light. Any error in HSE06's gap passes into these energies. Stiff modes rule the phonons' mean energy, so the Huang–Rhys factor is a lower bound. This isn't the light of a transition within Fe's own d or f shells, which wasn't calculated. In our tests in GaN, this method's emission peaks were 0.15 to 0.9 eV too low.", "At a charge of +2, where it isn't stable, the last carriers may be the band's own, which only so small a cell holds near the defect. Only the nearest neighbours are listed, so longer bonds may be left out."]}, "run_times": {"this_property": ["Our DFT code, r²SCAN single point, 2 runs (6 atoms): 9 s (98 k-points) and 13 s (400 k-points) on 4 vCPUs (Intel Xeon).", "Our DFT code, r²SCAN single point with band energies, 4 runs (6 atoms): from 7 s (192 k-points, bands at 4 k-points) to 19 s (98 k-points, bands at 64 k-points) on 4 vCPUs, summing to 45 s.", "Our DFT code, HSE06 single point with band energies (6 atoms, 98 k-points, bands at 4 k-points): 38 s on 16 vCPUs (AMD EPYC).", "Our DFT code, r²SCAN DFPT Γ-point phonons, permittivity and Born charges with their ground state (6 atoms, 192 k-points, further k-points of its own for the field's response): 18 s on 16 vCPUs (AMD EPYC).", "pydefect, finite-size charge corrections, 43 runs: 2 to 6 s each on 4 vCPUs (AMD EPYC), summing to 2.3 min.", "Its runs, timed or not, include those on the perfect crystal, and any on an element, but not those behind its hull of competing phases."]}}